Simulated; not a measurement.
{"formula": "Li4Rh2TlIn", "space_group": "P-4m2", "property": "electric field gradients and quadrupole couplings", "method": {"name": "r²SCAN", "program": "dft", "known_error": "In our tests on 74 crystals, 83 quadrupole couplings of various elements lay typically 10% from the measured ones, and within 25% four times in five, though small ones can be far off."}, "notes": ["The gradients are for atoms at rest. Vzz is the tensor's principal value of largest size. A coupling is the size of eQVzz/h, for the isotope's tabulated quadrupole moment Q (Stone, IAEA, INDC(NDS)-0833, 2021). A site's number counts its element's sites in the structure's order.", "Spin–orbit coupling is left out, which can move the gradients at and beside Tl and In. In our tests it moved some heavy elements' by next to nothing, and Bi's in Bi₂Se₃ by over half."], "caution": "Some of these results are doubtful; see the notes after them.", "structure": {"cell": {"a": 4.457, "c": 6.292}, "sites": [["Li", "1a", 0, 0, 0], ["Li", "1c", 0.5, 0.5, 0.5], ["Li", "2g", 0, 0.5, 0.2502], ["Rh", "2g", 0, 0.5, 0.7429], ["Tl", "1b", 0.5, 0.5, 0], ["In", "1d", 0, 0, 0.5]], "relaxed_in": "r²SCAN", "starting_structure": "a calculated one from the Open Quantum Materials Database"}, "values": {"sites": {"Li1": {"Vzz_1e21_V_per_m2": -0.02}, "Li2": {"Vzz_1e21_V_per_m2": 0.02}, "Li3": {"Vzz_1e21_V_per_m2": 0.0}, "Rh": {"Vzz_1e21_V_per_m2": 0.11, "asymmetry": 0.78}, "Tl": {"Vzz_1e21_V_per_m2": null}, "In": {"Vzz_1e21_V_per_m2": 0.14, "asymmetry": 0.0, "Vzz_axis": "along c", "isotope": "115In", "quadrupole_coupling_size_MHz": 2.57, "highest_NQR_line_MHz": 0.429}}}, "ground_state": {"method": "r²SCAN", "program": "dft", "energy_above_hull_meV_per_atom": 9, "magnetic_order": "none"}, "notes_on_the_results": {"notes": ["In 10²¹ V/m², Vzz comes out as +0.02 (asymmetry 0.00) at Tl. That isn't given as a value, since it changes much with the k-points.", "At In, a coarser mesh of k-points changes the gradient by 18%.", "By Löwdin's projections, In's p orbital along the axis of Vzz holds 0.83 electrons, and the two across it 0.83 each on average. These counts move charge from anions to cations, so they compare only between sites with like neighbours, and to about 0.03 electron. In our tests an imbalance of under 0.2 electron followed the gradient poorly.", "At Li3, Vzz is under 0.005 in size, and is counted as zero.", "At Li1, Li2 and Rh, a coarser mesh of k-points may change the gradient by up to a quarter, or by 0.04 × 10²¹ V/m² where it is small.", "At Li1 the asymmetry comes out as 0.00, and 7Li's coupling and highest NQR line as 0.023 and 0.012 MHz. Only Vzz is given as a value, and it shows only that the gradient is near zero, since in a metal so small a one may be mostly the k-mesh's noise.", "At Li2 the asymmetry comes out as 0.00, and 7Li's coupling and highest NQR line as 0.023 and 0.011 MHz. Only Vzz is given as a value, and it shows only that the gradient is near zero, since in a metal so small a one may be mostly the k-mesh's noise."]}, "run_times": {"this_property": ["r²SCAN single point with electric field gradients (8 atoms, 2,916 k-points): 19 s on 16 vCPUs (Intel Xeon).", "r²SCAN single point with electric field gradients (8 atoms, 1,372 k-points): 44 s on 4 vCPUs (Intel Xeon).", "r²SCAN single point (8 atoms, 720 k-points): 27 s on 4 vCPUs (Intel Xeon).", "Together these used 9.8 vCPU-minutes."]}}